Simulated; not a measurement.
{"property": "capture of carriers at a defect's level", "host": "α-quartz SiO₂", "formula": "SiO2", "space_group": "P3_221", "defect": "F on a site of O next to Hf on a site of Si", "symbol": "F_O–Hf_Si", "level": "(+1/0)", "method": "Every value is calculated by DFT, and not measured, in our plane-wave PAW DFT code. Each is under its method's name: the screened hybrid HSE06; DD-r²SCAN, which is r²SCAN with a share of 1/ε∞ = 0.417 of unscreened exact exchange; the middle-range hybrid HISS; or plain r²SCAN, whose gap is too narrow. The cell has 144 sites, on r²SCAN's lattice, with one mean-value k-point and smooth cutoffs centred on 510 eV (HSE06 and HISS) and 570 eV (DD-r²SCAN and r²SCAN). Each charge's start came from a search of many sites, shapes and spins in r²SCAN and HSE06, on an earlier build. HSE06 relaxed those starts. To find two states that a downhill path joins, one charge's structure is then given the other charge and relaxed. Each method relaxed both states at those spins, and followed each along the line through the minima, with closed shells kept unpolarised. Lower electronic states were searched for at both minima's structures, and not at the other points. The points take a looser SCF tolerance than the default, which moved a test's energy by under 0.2 meV. Where the carrier leaves its orbital on the defect, the difference of the two curves is extended as a straight line. Levels have Kumagai and Oba's correction (Phys. Rev. B 89, 195205), and count from that method's own band edges. The ions beyond the cell are added, as a second vibration that a point charge displaces, to the relaxation energies, Huang–Rhys factors, light, barriers and cross-sections. Cross-sections follow Alkauskas, Yan and Van de Walle (Phys. Rev. B 90, 075202), on each method's anharmonic curves. All take HSE06's electron–phonon coupling with the bands within 26 meV of the edge, uncorrected for the cell's charge, and a point charge's Sommerfeld factor at HSE06's harmonic mean mass. That analysis is by our own code. There is no spin–orbit coupling, dispersion term, vibrational entropy or narrowing of the gap by vibrations.", "lab_check": {"result": "This kind missed most of the marks that were set before it was compared with measurements. Only its levels passed. The figures are HSE06's, mostly for Si, Ge and GaN, and no gate oxide or silicon nitride was checked.", "levels": "Passed in HSE06 and DD-r²SCAN, and missed in the other two. 55 of 57 were found, and missed by 0.13 eV on average (10% of the gap), and by up to 0.67. DD-r²SCAN's missed by 0.13, HISS's by 0.18 and r²SCAN's by 0.28. Differences within a host missed by 0.14 eV, which is 90% of their mean size, though those over 0.2 eV had the right sign in 93% of pairs. The only three in oxides (Ga₂O₃ and ZnO) were all about 0.4 eV too shallow (34 to 71% of their depth). HSE06's gaps of GaN and AlN are 8% too narrow, and the other hybrids' 5 to 16% too wide. Oxides' gaps may be further off.", "relaxation_energies": "Missed. 20 were too large by 0.17 eV on average (53% of the measured mean), as an offset and not a factor, and the other hybrids' were larger still. In GaN about 0.07 eV of that comes from how the measured ones are defined. Changes within a host were good to 28%, and those over 0.1 eV had the right sign in 96% of pairs. Ten phonon energies were 37% too low, largely as they leave out the ions beyond the cell.", "light": "Missed. All 16 energies were too low, by 0.45 eV on average (17%; DD-r²SCAN's missed by 12% and HISS's by 11%) and by up to 1.3 in ZnO, though changes over 0.2 eV within a host all had the right sign. Ten widths in GaN were within 11% on average, but their order was unreliable.", "cross_sections": "Missed badly. 30 of 44 got a value. The 16 that release under three times their relaxation energy were off by a median factor of 10, and by up to 10⁵. The other 14 were off by a median factor of about 6,000, and by up to 10¹⁰ or more, nearly all too low, as were all 7 at attractive centres.", "barriers": "Missed. The cross-sections' own had a value for only 11, which missed by 0.02 eV on average, or as much as their size. Of the 16 classical barriers on the curves, 8 were under 0.1 eV, and the rest were 0.12 to 2.3 eV. So a high barrier or a small cross-section here doesn't show that the real capture is slow."}, "known_error": "A random sample, of 69 levels of 25 defects, was repeated in HSE06 in a cell about twice as large, at one k-point. In gaps over 2 eV the levels moved by 0.3% of the gap on average, the relaxation energies by 1.5% of their mean and the barriers by 5% of theirs. In narrower gaps those were 1.3%, 7% and 27%, the last mostly in a few cases. Cross-sections typically moved under twofold, but at worst by over 10⁵ (in Ge). By the later, fuller set of those repeats, about one in nine distances between the minima, and one in seven Huang–Rhys factors, moved by 10% or more. Searching 26 crossings in all coordinates changed their barriers by about 20% of their mean, and lowered 5 by over 0.1 eV. In a small cell, VASP's HSE06 repeated 172 sums of the two relaxation energies to 0.3% of their mean in the wider gaps, and to 0.5% in the narrower. In one more it ended in another electronic state, and was 55% higher. A barrier that rests on an extended curve is rough. Searching 61 defects again, with three times the random moves, found a lower state at 7 of their 183 stable charges (4%).", "definitions": "Q is the mass-weighted distance along the straight line from the higher charge's minimum (x = 0) to the lower's (x = 1). A charge's relaxation energy is its energy at the other's structure above its own minimum. Its phonon energy is from the cell's curvature along Q about that minimum, and its Huang–Rhys factor counts the phonons in its relaxation. A barrier on the curves is the least classical energy at which the two states meet, with the carrier at its band's edge. Tunnelling or a crossing off the line can make a real activation energy far lower, and a repulsive centre's field adds to it. Marcus's is (released − λ)²/4λ, for the mean relaxation energy λ, where the two are within twofold. A capture is inverted if it releases more than the final charge's relaxation energy. Light's energies are vertical ones, between the level and that band's edge. They're given where they lie in the gap and both charges keep the carrier on the defect, and don't show that it glows. A width is at half height, for a Gaussian. It takes one vibration along the line for all those in the cell, and so is narrower than they would give wherever soft and stiff ones both take part. A cross-section is for direct capture by many phonons alone, into one final structure, and is the coefficient over √(3kT/m), with the density-of-states mass. It leaves out capture through excited or hydrogen-like states, other vibrations, Auger capture and light, so a real one can be far larger. The carrier is taken to be in its band, though many oxides trap holes by themselves. A host's atom between the sites, with an empty site beside it, has sometimes just swung aside by about 1 Å, with its bonds whole. A small v is a vacancy.", "notes_with_values_in_HSE06_unless_they_name_another_method": ["Some of these results are doubtful; see the notes after them."], "band_gap_eV": {"HSE06": 7.82, "DD-r²SCAN": 10.58, "HISS": 8.97, "r²SCAN": 6.61}, "level_above_valence_band_eV": {"HSE06": 6.3, "DD-r²SCAN": 7.82, "HISS": 7.01, "r²SCAN": 5.4}, "distance_between_the_minima_u½Å": {"HSE06": 10.56, "DD-r²SCAN": 17.11, "HISS": 11.47, "r²SCAN": 9.74}, "longest_move_of_an_atom_Å": {"HSE06": 0.69, "DD-r²SCAN": 1.15, "HISS": 0.75, "r²SCAN": 0.62}, "part_of_each_relaxation_energy_from_ions_beyond_the_cell_eV": 0.33, "states": [{"charge": 1, "net_spin_μB": 0, "structure_in_HSE06": "One F lies on a 2-fold site of O, with 1 Si at 1.57 Å. One Hf lies between the sites, with 6 O at 1.88 to 2.87 Å. A 4-fold site of Si is empty, 1.79 Å from the F and 1.51 Å from the Hf. Those two atoms are 3.26 Å apart.", "relaxation_energy_eV": {"HSE06": 1.95, "DD-r²SCAN": 2.07, "HISS": 2.07, "r²SCAN": 1.87}, "phonon_energy_meV": {"HSE06": 21, "DD-r²SCAN": 23, "HISS": 21, "r²SCAN": 20}, "Huang_Rhys_factor": {"HSE06": 81.0, "DD-r²SCAN": 79.0, "HISS": 84.0, "r²SCAN": 80.0}}, {"charge": 0, "net_spin_μB": 1, "structure_in_HSE06": "One F lies on a 2-fold site of O, with 1 Si at 1.59 Å and 1 Hf at 2.59 Å. One Hf lies 0.78 Å from a 4-fold site of Si, with 3 O at 1.92 to 1.94 Å and 1 F at 2.59 Å. Those two atoms are 2.59 Å apart.", "relaxation_energy_eV": {"HSE06": 1.47, "DD-r²SCAN": 1.92, "HISS": 1.76, "r²SCAN": 1.27}, "phonon_energy_meV": {"HSE06": 14, "DD-r²SCAN": 18, "HISS": 14, "r²SCAN": 14}, "Huang_Rhys_factor": {"HSE06": 83.0, "DD-r²SCAN": 91.0, "HISS": 100.0, "r²SCAN": 70.0}}], "electron_capture": {"reaction": "F_O–Hf_Si(+1) + e⁻ → F_O–Hf_Si(0)", "centre": "attractive", "energy_released_eV": {"HSE06": 1.53, "DD-r²SCAN": 2.76, "HISS": 1.97, "r²SCAN": 1.21}, "barrier_rests_on_an_extended_curve_in": "HSE06, HISS and r²SCAN", "barrier_on_the_curves_eV": {"HSE06": 0.02, "DD-r²SCAN": "not found, as the level stops moving", "HISS": 0.02, "r²SCAN": 0.04}, "Marcus's_barrier_eV": {"HSE06": 0.0, "DD-r²SCAN": 0.07, "HISS": 0.0, "r²SCAN": 0.02}, "emitted_light_eV": {"HSE06": 0.06, "DD-r²SCAN": 0.84, "HISS": 0.21}, "its_width_at_0_K_eV": {"DD-r²SCAN": 0.48}, "absorbed_light_that_frees_the_carrier_eV": {"HSE06": 3.48, "DD-r²SCAN": 4.83, "HISS": 4.04, "r²SCAN": 3.08}, "doubts_on_the_cross_section": "A value over 8.7e-14 cm² passes what s-wave scattering allows at 300 K, so it only shows that the capture is very fast.", "direct_multiphonon_cross_section_at_300_K_cm²": {"HSE06": 1.6e-12, "HISS": 1.8e-12, "r²SCAN": 8.1e-13}, "its_range_among_the_hybrids_in_decades": 0.1, "in_HSE06": {"coupling_eV_per_u½Å": 0.022, "coupling_taken_at": "F_O–Hf_Si(0)", "Sommerfeld_factor_at_300_K": 25.0, "coefficient_at_300_K_cm³_per_s": 2.6e-05, "cross_section_cm²": {"150 K": 3.4e-12, "450 K": 9.8e-13}, "its_activation_energy_near_300_K_eV": -0.03}}, "hole_capture": {"reaction": "F_O–Hf_Si(0) + h⁺ → F_O–Hf_Si(+1)", "centre": "neutral", "energy_released_eV": {"HSE06": 6.3, "DD-r²SCAN": 7.82, "HISS": 7.01, "r²SCAN": 5.4}, "barrier_on_the_curves_eV": {"HSE06": "not found, as the level stops moving", "DD-r²SCAN": "over 2.5", "HISS": "not found, as the level stops moving", "r²SCAN": "not found, as the level stops moving"}, "Marcus's_barrier_eV": {"HSE06": "over 2.5", "DD-r²SCAN": "over 2.5", "HISS": "over 2.5", "r²SCAN": 2.34}, "emitted_light_eV": {"HSE06": 4.35, "DD-r²SCAN": 5.75, "HISS": 4.94, "r²SCAN": 3.53}, "its_width_at_0_K_eV": {"HSE06": 0.5, "DD-r²SCAN": 0.48, "HISS": 0.49, "r²SCAN": 0.51}, "absorbed_light_that_frees_the_carrier_eV": {"HSE06": 7.76, "DD-r²SCAN": 9.74, "HISS": 8.77}, "no_cross_section": "The curves give none."}, "agreement_between_methods": {"the_level_lies": {"in the gap's upper half": "HSE06, DD-r²SCAN, HISS and r²SCAN"}, "the_electron's_capture_is": {"inverted": "HSE06, DD-r²SCAN and HISS", "not inverted": "r²SCAN"}, "the_hole's_capture_is": {"inverted": "HSE06, DD-r²SCAN, HISS and r²SCAN"}, "range_of_λ_among_the_hybrids_as_percent_of_its_mean": 15}, "atoms_in_HSE06": {"orbital_that_takes_the_carrier": "By Löwdin's projections at x = 0.5 and one k-point, which can make like atoms differ, it has 79% on Hf1 (mostly d), and 1% on the half of the atoms that is furthest from the defect.", "bonds_and_near_distances_that_change_most_Å_from_+1_to_0": ["O5–Hf1 2.428 → 3.436", "O4–Hf1 2.257 → 3.019", "F1–Hf1 3.261 → 2.592", "O6–Hf1 2.874 → 3.467", "O4–Si2 1.699 → 1.625", "Si3–O5 1.688 → 1.617"], "columns": "atom | place at x = 0, in Å from the defect's middle | move to x = 1, in Å | moments at x = 0 and 1, in μB | Bader charges likewise", "nearest_atoms": ["F1 | -1.01 0.72 -1.13 | -0.03 0.02 0.02 | 0.00 0.04 | -0.87 -0.90", "Hf1 | 0.95 -0.81 0.98 | -0.42 0.38 -0.39 | 0.00 0.72 | 2.74 2.23", "Si1 | -2.45 0.40 -1.70 | -0.02 -0.02 -0.01 | 0.00 0.01 | 3.36 3.36", "O1 | 0.51 0.96 1.58 | -0.27 0.26 -0.05 | 0.00 0.01 | -1.47 -1.51", "O2 | -0.82 -1.49 0.66 | -0.20 -0.11 -0.02 | 0.00 0.01 | -1.48 -1.54", "O3 | 1.76 -0.39 -0.67 | 0.29 -0.12 0.09 | 0.00 0.01 | -1.46 -1.54", "O4 | 2.58 -0.68 2.54 | 0.21 0.04 0.04 | 0.00 0.04 | -1.65 -1.70", "O5 | 2.45 -2.71 1.18 | 0.26 -0.27 0.17 | 0.00 0.01 | -1.66 -1.69", "O6 | -0.35 -2.47 2.92 | -0.21 -0.12 0.15 | 0.00 0.02 | -1.68 -1.69", "Si2 | 2.59 0.43 3.83 | 0.02 -0.03 -0.02 | 0.00 0.01 | 3.34 3.35", "Si3 | 2.48 -4.04 0.15 | 0.09 -0.09 0.08 | 0.00 0.00 | 3.35 3.35"]}, "curves_in_HSE06": {"columns": "x | Q in u½Å | the cell's energy in eV above its own minimum, of F_O–Hf_Si(+1) | of F_O–Hf_Si(0). Brackets mark a point that the curve leaves out, as one charge's electrons are changing their state there or before it, and a dash one that wasn't obtained.", "points": ["-0.52 | -5.49 | 2.651 | –", "-0.41 | -4.31 | 1.443 | –", "-0.29 | -3.05 | 0.634 | (1.852)", "-0.19 | -1.96 | 0.234 | (1.472)", "0.00 | 0.00 | 0.000 | (1.135)", "0.17 | 1.76 | 0.126 | (0.934)", "0.33 | 3.52 | 0.410 | 0.702", "0.50 | 5.28 | 0.744 | 0.455", "0.67 | 7.04 | 1.063 | 0.232", "0.83 | 8.80 | 1.348 | 0.066", "1.00 | 10.56 | 1.616 | 0.000", "1.25 | 13.21 | 2.089 | 0.192", "1.43 | 15.15 | 2.580 | 0.621", "1.64 | 17.29 | 3.357 | 1.404", "1.85 | 19.57 | (4.560) | 2.611"]}, "host_crystal": {"primitive_cell_Å": ["4.9192 0.0000 0.0000", "-2.4596 4.2602 0.0000", "0.0000 0.0000 5.4160"], "supercell_matrix": [[-2, 1, 0], [-2, -3, 0], [2, 1, 2]], "nearest_image_Å": 13, "means_over_directions_in_r²SCAN": {"optical_permittivity": 2.4, "static_permittivity": 4.5, "mean_longitudinal_optical_phonon_meV": 124}, "masses_of_one_band_and_valley_in_HSE06": {"electron": {"density_of_states": 0.49, "harmonic_mean": 0.49}, "hole": {"density_of_states": 4.2, "harmonic_mean": 3.0}}}, "notes_on_the_results": {"notes_with_values_in_HSE06_unless_they_name_another_method": ["In F_O–Hf_Si(+1), Hf has left its site.", "This F_O–Hf_Si(0) lies 0.43 eV above the lowest that was found at that charge, and so is metastable. The level between the two charges' lowest states is at 5.87 eV from the valence band's edge.", "F_O–Hf_Si(0) is never the lowest charge (a negative U), by at least 0.68 eV: +1 and -1 are equal at 5.19 eV from the valence band's edge.", "In HSE06, HISS and r²SCAN the level stops moving along the line before it reaches the valence band. An excited state, which an extended curve may follow, or other motions could still take it there, so this doesn't show that holes are captured slowly.", "In HSE06 the relaxation energy of F_O–Hf_Si(0) is from a calculated point that the curves leave out, where the carrier has partly spread. The extended curve passes above it, at 1.76 eV, since the spreading lowers that point and the extension can overshoot, so the electron's barrier is rough.", "In HSE06 the curves leave out one or more points at or between the minima, from where the energy or slope breaks from their trend, so barriers beyond that are less sure.", "In HSE06, HISS and r²SCAN an atom moves by over 0.6 Å, so one straight vibration describes the change only roughly.", "In DD-r²SCAN an atom ended over 0.25 Å from its start, so the values are for another structure than HSE06's.", "In DD-r²SCAN the level stops moving along the line before it reaches the conduction band. An excited state, which an extended curve may follow, or other motions could still take it there, so this doesn't show that electrons are captured slowly.", "In DD-r²SCAN a curve has a hump between the minima, so the straight line is a poor path, and its barriers, phonon energies and cross-sections may be far off.", "In r²SCAN the relaxation energy of F_O–Hf_Si(0) is from a calculated point that the curves leave out, where the carrier has partly spread. The extended curve passes above it, at 1.56 eV, since the spreading lowers that point and the extension can overshoot, so the electron's barrier is rough.", "A level that involves a strongly relaxed state can depend on the cell. "]}, "run_times": ["HSE06 relaxation and search for lower electronic states in our DFT code, 4 runs (144 atoms): 20 to 32 s each on one H100.", "HSE06 in our DFT code: both charges' relaxations, the points of both curves, and the searches for lower electronic states (144 atoms): 139 s on one H100.", "HSE06 relaxation of the perfect supercell, and band edges in the primitive cell, in our DFT code (144 atoms): 15 s on one H200.", "HSE06 electron–phonon couplings with the band edges in our DFT code (144 atoms): 124 s on one H100.", "DD-r²SCAN in our DFT code: both charges' relaxations, the points of both curves, and the searches for lower electronic states (144 atoms): 402 s on one H100.", "DD-r²SCAN relaxation of the perfect supercell, and band edges in the primitive cell, in our DFT code (144 atoms): 16 s on one H200.", "HISS in our DFT code: both charges' relaxations, the points of both curves, and the searches for lower electronic states (144 atoms): 247 s on one H100.", "HISS relaxation of the perfect supercell, and band edges in the primitive cell, in our DFT code (144 atoms): 24 s on one H200.", "r²SCAN in our DFT code: both charges' relaxations, the points of both curves, and the searches for lower electronic states (144 atoms): 540 s on 32 vCPUs (Intel Xeon 6975P-C).", "r²SCAN relaxation of the perfect supercell, and band edges in the primitive cell, in our DFT code (144 atoms): 10 s on 32 vCPUs (AMD EPYC)."]}